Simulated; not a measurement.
{"fragment": "AlI", "formula": "AlI", "covered_by": "Cl*, 7 in the cell, or 6.9 a nm²", "face": "RhAl(110)", "about": "Part of a network of reactions for the thermal atomic layer deposition of RhAl on itself. The slab was cut from the crystal at rev-vdW-DF2's lattice (a = 2.990 Å), and is 6.4 Å thick, with its lowest 50% of atoms held and Al and Rh outermost. In rev-vdW-DF2 it had the lowest surface energy of 8 endings of 5 low-index faces that aren't polar, each in its smallest cell, at chemical potentials midway between those of the film's equilibria with its two neighbouring solids. In rev-vdW-DF2's tests of this slab with Cl, CO and an adatom, a finer k-mesh than the energies' moved an energy of adsorption by up to 0.04 eV (2.3%), a wider cell (where the site was the same) by 0.009 eV (0.5%), and more held layers by 0.06 eV (3.7%), where the percentages are of those energies' mean size.", "method": "Plane-wave PAW DFT in our DFT code. rev-vdW-DF2 made the structures and vibrations, from starts that learned potentials proposed, and r²SCAN+rVV10, optB88-vdW and RPBE are single points on those structures. optB88-vdW is close kin to rev-vdW-DF2, so their agreement shows little. RPBE has no dispersion, so it binds large fragments too weakly, to the slab and to each other. A star marks what is adsorbed. Energies are electronic, with no zero-point energy unless they say so. PET-MAD ran with D3 dispersion. The slab is Al32Rh32, with its lowest 32 atoms held, in a cell of 1.01 nm² by 25 Å, with a dipole correction. Its k-mesh is 2×2 shifted for structures and 3×3 for energies, which are extrapolated from a Gaussian smearing of 0.2 eV. Each energy had a search for lower electronic states. rev-vdW-DF2's also tested for a magnet, and the other methods have spin only where it found one. In a bond or a structure the slab's atoms are marked (s) and the layer's (l), and z is from the slab's highest atom under the layer alone. Atoms count as bonded within 1.22 times the sum of their covalent radii plus 0.1 Å, and hollows of different stacking aren't told apart. Wavenumbers are with the slab held still, so by the reduced mass the stretch of a bond to one of its atoms is too low, by up to about half where that atom is much the lighter. The layer is held still too, so the stretch of a heavy atom's bond to one of its light atoms can be several times too low. The layer's copies are spectators, and whatever the equation names is added to them. Every structure has that same count, which stay whole on the slab but are arranged anew, and its energy is taken against the layer alone, as its own search arranged it, which needn't be the lowest way. What is added can squeeze the spectators into the rest of a small cell, which can cost more than on a wide face at this coverage. Only a metal atom that is added, bare or in a complex, may bond to spectators, and not if one of its ligands is their like. Any other bond to one counts as another species, and so as another step. Whether such a layer would form, or last at a process's temperature, isn't tested here.", "the_layer_alone_in_rev-vdW-DF2": {"copies_by_their_bonds": {"Cl to 1 Al and 1 Rh": 4, "Cl to 2 Al and 1 Rh": 2, "Cl to 1 Al and 2 Rh": 1}}, "known_errors": ["Against 9 binding energies of H, O and small molecules on Ru, Rh and Ir, derived from measurements, the mean absolute error was 0.33 eV (29% of the mean size) in rev-vdW-DF2, 0.49 (43%) in r²SCAN+rVV10, 0.33 (29%) in optB88-vdW and 0.29 (25%) in RPBE. In rev-vdW-DF2, all of them were too strong. RPBE's error is mostly that of NH₃ and two alkanes, which it binds too weakly or not at all. In rev-vdW-DF2, 7 differences between them of over 0.2 eV (0.61 on average) were 25% off, and 100% had the right sign. So rev-vdW-DF2 missed our pass mark (0.2 eV and 25%, with differences under 50% off and 85% right in sign). Trends between faces are barely tested. No measured case had a halogen, a precursor or a large ligand, or was on Mo or a compound.", "In all 26 whole reactions that were checked against tabulated enthalpies (of metal halides, carbonyls and RuO₄), all four methods put the way from the gaseous precursor to the film too far uphill, by a mean 1.6 to 1.9 eV a molecule (47% to 57% of the mean size). Their spread doesn't show this error, and how it's shared among the steps is unknown.", "That check is of clean faces. Among spectators only two values were checked, water's binding among O on Ru and CO's barrier to burning among O on Rh (with 0.44 of a layer, against the measured 0.5), and the mean absolute error was 0.18 eV (20% of the mean size) in rev-vdW-DF2, 0.33 (37%) in r²SCAN+rVV10, 0.18 (21%) in optB88-vdW and 0.27 (30%) in RPBE. These are too few for a pass.", "A lower arrangement may exist. A fragment that is no step's reactant has seldom had such a start.", "Of 161 random states and tops on covered faces, a search twice as long from another seed found one lower by over 0.1 eV for 29 (18%), by 1.12 eV at most, and only a higher one for 25. It found one for 1 of the 2 that had none.", "In 14 random cases with no spin in the narrower cells, VASP's r²SCAN+rVV10 gave the saddles' heights over their two ends within 0.008 eV of this program's on average (1.0% of their mean size), and 0.04 eV at worst."], "search": "The learned potential PET-MAD relaxed 72 starts, and then 32 changes to the lowest. Some were set aside, as a spectator rose out of contact with the slab (25 starts). Another learned potential relaxed the lowest again. DFT relaxed 5 of the proposed structures.", "reaction": "AlI(g) → AlI*", "its_energy_eV": {"covered": {"rev-vdW-DF2": -3.22, "r²SCAN+rVV10": -3.69, "optB88-vdW": -3.22, "RPBE": -2.71, "range": "0.98 eV, 31% of their mean size (0.47 eV without RPBE)", "signs": "agree"}, "clean": {"rev-vdW-DF2": -3.1, "r²SCAN+rVV10": -3.62, "optB88-vdW": -3.04, "RPBE": -2.69}}, "rise_from_the_clean_face_eV": {"rev-vdW-DF2": -0.12, "r²SCAN+rVV10": -0.07, "optB88-vdW": -0.18, "RPBE": -0.01, "range": "0.17 eV, of values near zero (0.11 eV without RPBE)", "signs": "too near zero to tell"}, "in_rev-vdW-DF2": {"bonded": "Al to 1 Al and 2 Rh; Al to a spectator's Cl (×2)", "bonded_on_the_clean_face": "Al to 2 Al and 2 Rh", "bonds_to_the_slab_Å": {"Al1–Rh(s)": [2.49, 3.16], "Al1–Al(s)": [2.92]}, "own_bonds_Å": {"Al1–I2": 2.51}, "bader_charge_e": 1.44, "bader_charges_e": {"Al1": 2.08, "I2": -0.64}, "work_function_eV": {"the_layer_alone": 5.66, "with_it": 5.83}, "wavenumbers_cm-1": "39 42 91 263 276 371", "to_the_nearest_spectators_Å": ["Al1–Cl(l) 2.27", "Al1–Cl(l) 2.29", "Al1–Cl(l) 3.66"], "structure_Å": "Al1 0.00 0.00 2.07; I2 -1.47 -0.41 4.06; Al(s) 2.02 -0.67 0.07; Rh(s) -0.57 -0.57 -0.28; Rh(s) 1.15 1.84 -0.23; Cl(l) 0.86 2.09 2.27; Cl(l) 2.02 -0.98 2.48; Cl(l) -2.55 2.61 1.72"}, "notes_on_the_results": {"doubts": ["In rev-vdW-DF2 1 of 5 starts of AlI* didn't stay as they were. The lowest of those bonded to a spectator, or changed or pushed off one, 0.15 eV above the given state."]}, "run_times": ["a search for a fragment's layers with the learned potential PET-MAD (80 atoms): 2,173 s on 16 vCPUs (AMD EPYC).", "anneals by molecular dynamics, and relaxations with a learned potential, and not DFT (71 atoms): 98 s on one shared H100.", "relaxations with a learned potential, and not DFT, 2 runs (71 to 73 atoms): 1 s each on one shared H100.", "rev-vdW-DF2 relaxation of a slab in our DFT code, 10 runs (71 to 73 atoms): 30 to 192 s each on 16 vCPUs (AMD EPYC, Intel Xeon).", "rev-vdW-DF2 single point on a slab in our DFT code, with a search for lower electronic states, 5 runs (71 to 73 atoms): 19 to 480 s each on 16 vCPUs (AMD EPYC, Intel Xeon).", "a search for a fragment's poses with the learned potential PET-MAD (66 atoms): 74 s on 16 vCPUs (AMD EPYC).", "a search for a fragment's poses among spectators with the learned potential PET-MAD (73 atoms): 299 s on 16 vCPUs (Intel Xeon).", "r²SCAN+rVV10 single point on a slab in our DFT code, with a search for lower electronic states, 2 runs (71 to 73 atoms): 84 to 157 s each on 16 vCPUs (AMD EPYC).", "optB88-vdW single point on a slab in our DFT code, with a search for lower electronic states, 2 runs (71 to 73 atoms): 33 to 53 s each on 16 vCPUs (AMD EPYC).", "RPBE single point on a slab in our DFT code, with a search for lower electronic states, 2 runs (71 to 73 atoms): 46 to 76 s each on 16 vCPUs (Intel Xeon).", "rev-vdW-DF2 force constants of an adsorbate by finite differences in our DFT code (73 atoms): 128 s on 16 vCPUs (AMD EPYC)."]}